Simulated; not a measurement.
{"property": "binding energies and charge levels of a defect pair", "host": "silicon", "formula": "Si", "space_group": "Fd-3m", "defect": "Bi on a site of Si next to Te on a site of Si", "symbol": "Bi_Si–Te_Si", "method": "The defects' values and the gaps are calculated by DFT, and not measured. The main ones are the hybrid HSE06's, with r²SCAN's beside them where those were obtained. The program is the DFT code, a plane-wave PAW code, at 420 eV, with one mean-value k-point in each supercell. In every functional the cell is held at r²SCAN's lattice, and the host's sites and the distances between them are r²SCAN's. At each charge r²SCAN relaxed many starts in the small cell (sites, bonds made or broken, spins and random moves), and the best of those in the main cell. HSE06 then relaxed the best few at the charges that might be stable, with further starts where a carrier might settle on one atom. In the main cell the lowest states' energies add r²SCAN's change from that k-point to a 2×2×2 mesh. Charged cells have Kumagai and Oba's correction (Phys. Rev. B 89, 195205), by our own code, with the static permittivity. Band edges are the perfect crystal's in the same functional, a hybrid's from a coarse mesh plus r²SCAN's change to a fine one, and they aren't shifted to the measured gap. As a check of the size, r²SCAN's lowest structures were relaxed again in the large cell. There is no spin–orbit coupling, dispersion term or vibrational energy. Each run's spin is collinear and fixed. Open shells with no net spin were tried only on dangling bonds in a covalent crystal, or where some moments had turned over by themselves. Holes on separate anions were mostly tried only with parallel spins, so their net spin is undecided.", "known_error": "Against 60 measured levels of pairs, most of them in Si and none a deep one in an oxide, this method's HSE06 missed by 0.09 eV on average and by at most 0.42, so close levels or spins may be in the wrong order, and 14 of the 60 came out metastable or at or beyond a band's edge. Against 18 measured binding energies HSE06 missed by 0.21 eV on average and by at most 0.74, nearly always binding too strongly. Other functionals' values weren't checked against measurements. Levels in wide-gap oxides and nitrides are probably less sure, since they move with the share of exact exchange. The large cell moved about 95% of r²SCAN's levels and bindings by 0.09 eV or less, though it tends to move a layered host's further. Searching 61 defects again, with three times the random moves, found a lower state in HSE06 for 5 of them, by 0.2 to 0.5 eV, and at 7 of 183 stable charges.", "definitions": "The two parts are nearest neighbours of their kinds of site, and an interstitial lies beside its partner or on an atom beside it. A binding energy is the separate parts' energy less the pair's, so it's positive where they attract. At a fixed charge the parts share it in the cheapest way that their counted states allow, which may leave a hole (h⁺) or an electron (e⁻) to the crystal. At a given Fermi level each has its own stable charge, and electrons come and go at that level. A neutral defect is the lowest of its neutral state and its charged ones with their carriers given to the crystal, at the band's edge or self-trapped. Each charge has the lowest sites, shape and spin that were found for it, so a level may join states on unlike sites. Levels are thermodynamic. Stable charges, structures and unlabelled values are HSE06's. A level at or just beyond an edge is of a localised state, and may lie inside the real gap, above all where HSE06's is too narrow. Another functional's values are for the same charges, from its own valence band, and may lie outside its own gap. They're left out where no such state was obtained in it, or its lowest isn't counted. A state isn't counted if a carrier has over 30% of its weight spread on the far half of the atoms, so shallow, hydrogen-like levels are missing, and such a donor or acceptor shows as charged across the gap. Nor is one in which the host breaks down at an extreme charge, by joining its anions with more holes than the parts bring or by further atoms leaving their sites, though most that have a milder charge's shape do count, as do most pairs with v_O at +2. Such states weren't searched in full. A state's energy is its cell's less the perfect cell's, with its electrons exchanged at the valence band's top and no reservoir for its atoms. Its nearest atoms are in Å from its middle. An atom's moment is the spin in its share of the cell, which can be a neighbour's dangling bond's. A small v is a vacancy.", "notes_with_values_in_HSE06_unless_they_name_another_method": [], "band_gap_eV": {"HSE06": 1.14, "r2SCAN": 0.77}, "binding_energies": {"at_fixed_charge": [{"reaction": "Bi_Si(+1) + Te_Si(+2) → Bi_Si–Te_Si(+3)", "binding_eV": {"HSE06": -0.83, "r2SCAN": -0.79, "r2SCAN_in_the_large_cell": -0.77}}, {"reaction": "Bi_Si(+1) + Te_Si(0) → Bi_Si–Te_Si(+1)", "binding_eV": {"HSE06": 0.69, "r2SCAN": 0.48, "r2SCAN_in_the_large_cell": 0.48}}, {"reaction": "Bi_Si(0) + Te_Si(0) → Bi_Si–Te_Si(0)", "binding_eV": {"HSE06": 0.74}}], "by_fermi_level_in_HSE06": [{"fermi_level": "the valence band's top", "reaction": "Bi_Si(+1) + Te_Si(+2) → Bi_Si–Te_Si(+3)", "binding_eV": {"HSE06": -0.83}}, {"fermi_level": "mid-gap", "reaction": "Bi_Si(+1) + Te_Si(+2) + 2 e⁻ → Bi_Si–Te_Si(+1)", "binding_eV": {"HSE06": 0.09}}, {"fermi_level": "the conduction band's bottom", "reaction": "Bi_Si(0) + Te_Si(0) → Bi_Si–Te_Si(0)", "binding_eV": {"HSE06": 0.74}}], "between_neutral_defects_in_HSE06": {"binding_eV": {"HSE06": 0.74}, "with_their_carriers_in_the_crystal": []}, "further_apart_in_r2SCAN": {"charge": 3, "about": "Some pairings beyond nearest neighbours, on the nearest pair's kinds of site, each relaxed once at its spin, with no search. A negative energy means that it's bound more strongly.", "pairings": [{"sites_apart_Å": 3.85, "energy_above_the_nearest_pair_eV": {"r2SCAN": -0.16}}, {"sites_apart_Å": 4.52, "energy_above_the_nearest_pair_eV": {"r2SCAN": -0.27}}, {"sites_apart_Å": 5.45, "energy_above_the_nearest_pair_eV": {"r2SCAN": -0.32}}]}}, "stable_charges_in_HSE06": [3, 1, 0], "charge_transition_levels": [{"transition": "(+3/+1)", "above_valence_band_eV": {"HSE06": 0.11, "r2SCAN": -0.1, "r2SCAN_in_the_large_cell": -0.1}, "below_conduction_band_in_HSE06_eV": 1.04}, {"transition": "(+1/0)", "above_valence_band_eV": {"HSE06": 1.06, "r2SCAN": 0.71, "r2SCAN_in_the_large_cell": 0.69}, "below_conduction_band_in_HSE06_eV": 0.09}], "levels_of_metastable_charges_between": [{"transition": "(+3/+2)", "above_valence_band_eV": {"HSE06": 0.16, "r2SCAN": -0.09, "r2SCAN_in_the_large_cell": -0.1}, "below_conduction_band_in_HSE06_eV": 0.98}, {"transition": "(+2/+1)", "above_valence_band_eV": {"HSE06": 0.05, "r2SCAN": -0.11, "r2SCAN_in_the_large_cell": -0.09}, "below_conduction_band_in_HSE06_eV": 1.09}], "parts_alone": {"Bi_Si": {"stable_charges_in_HSE06": [1, 0], "charge_transition_levels": [{"transition": "(+1/0)", "above_valence_band_eV": {"HSE06": 1.1}, "below_conduction_band_in_HSE06_eV": 0.04}]}, "Te_Si": {"stable_charges_in_HSE06": [2, 1, 0], "charge_transition_levels": [{"transition": "(+2/+1)", "above_valence_band_eV": {"HSE06": 0.74, "r2SCAN": 0.4, "r2SCAN_in_the_large_cell": 0.4}, "below_conduction_band_in_HSE06_eV": 0.41}, {"transition": "(+1/0)", "above_valence_band_eV": {"HSE06": 1.01, "r2SCAN": 0.68, "r2SCAN_in_the_large_cell": 0.66}, "below_conduction_band_in_HSE06_eV": 0.13}]}}, "states": [{"method": "HSE06, with r²SCAN's change to the finer mesh in its energy", "charge": 3, "stable_for_fermi_levels_eV": [0.0, 0.11], "net_spin_μB": 0, "structure": "One Bi lies 0.35 Å from a 4-fold site of Si, with 3 Si at 2.62 Å and 1 Te at 2.89 Å. One Te lies on a 4-fold site of Si, with 3 Si at 2.61 Å and 1 Bi at 2.89 Å. Those two atoms are 2.89 Å apart.", "energy_eV": {"HSE06": -18109.84}, "of_which_Kumagai_Oba_correction_eV": 1.28, "nearest_atoms": ["Bi -0.84 0.82 0.84", "Te 0.84 -0.82 -0.84", "Si 2.28 0.81 -2.28", "Si 2.27 -2.27 0.80", "Si -0.80 -2.27 -2.27", "Si -2.20 -0.95 2.20", "Si -2.19 2.20 -0.94", "Si 0.94 2.19 2.19"]}, {"method": "HSE06, with r²SCAN's change to the finer mesh in its energy", "charge": 2, "stable_for_fermi_levels_eV": null, "net_spin_μB": 1, "structure": "One Bi lies on a 4-fold site of Si, with 3 Si at 2.60 to 2.61 Å and 1 Te at 3.02 Å. One Te lies 0.40 Å from a 4-fold site of Si, with 3 Si at 2.56 to 2.57 Å and 1 Bi at 3.02 Å. Those two atoms are 3.02 Å apart. Its largest moments, in μB, are 0.28 on Bi and 0.17 on Te.", "energy_eV": {"HSE06": -18109.677}, "of_which_Kumagai_Oba_correction_eV": 0.653}, {"method": "HSE06, with r²SCAN's change to the finer mesh in its energy", "charge": 1, "stable_for_fermi_levels_eV": [0.11, 1.06], "net_spin_μB": 0, "structure": "One Te lies between the sites, with 6 Si at 2.55 to 3.16 Å and 1 Bi at 3.25 Å. One Bi lies on a 4-fold site of Si, with 3 Si at 2.62 to 2.63 Å and 1 Te at 3.25 Å. A 4-fold site of Si is empty, 1.10 Å from the Te and 2.15 Å from the Bi. Those two atoms are 3.25 Å apart.", "energy_eV": {"HSE06": -18109.623}, "of_which_Kumagai_Oba_correction_eV": 0.221, "nearest_atoms": ["Te 0.83 -0.84 -0.83", "Bi -1.04 1.05 1.03", "Si -1.35 -1.76 -1.76", "Si 1.76 -1.76 1.35", "Si 1.76 1.35 -1.76", "Si -2.65 2.65 -0.26", "Si 0.26 2.65 2.65", "Si -2.64 -0.27 2.64", "Si 3.02 -3.02 -0.19", "Si 0.19 -3.02 -3.02", "Si 3.02 -0.19 -3.02"], "next_state_found": {"method": "HSE06, with r²SCAN's change to the finer mesh in its energy", "higher_by_eV": {"HSE06": 0.26}, "net_spin_μB": 0, "structure": "One Bi lies between the sites, with 6 Si at 2.58 to 3.13 Å and 1 Te at 3.41 Å. One Te lies on a 4-fold site of Si, with 3 Si at 2.58 to 2.59 Å and 1 Bi at 3.41 Å. A 4-fold site of Si is empty, 1.12 Å from the Bi and 2.29 Å from the Te. Those two atoms are 3.41 Å apart."}}, {"method": "HSE06, with r²SCAN's change to the finer mesh in its energy", "charge": 0, "stable_for_fermi_levels_eV": [1.06, 1.14], "net_spin_μB": 1, "structure": "One Bi lies on a 4-fold site of Si, with 3 Si at 2.62 to 2.63 Å and 1 Te at 3.21 Å. One Te lies between the sites, with 6 Si at 2.57 to 3.19 Å and 1 Bi at 3.21 Å. A 4-fold site of Si is empty, 2.15 Å from the Bi and 1.05 Å from the Te. Those two atoms are 3.21 Å apart. Its largest moments, in μB, are 0.10 on Si and 0.10 on Si.", "energy_eV": {"HSE06": -18108.566}, "of_which_Kumagai_Oba_correction_eV": 0, "nearest_atoms": ["Bi 1.02 -1.05 -1.02", "Te -0.81 0.83 0.81", "Si -1.78 -1.34 1.78", "Si 1.37 1.79 1.81", "Si -1.81 1.79 -1.37", "Si 2.64 -2.64 0.28", "Si -0.28 -2.64 -2.64", "Si 2.63 0.28 -2.63", "Si -3.03 3.02 0.20", "Si -0.20 3.02 3.03", "Si -3.03 0.21 3.03"]}, {"method": "HSE06, with r²SCAN's change to the finer mesh in its energy", "charge": -1, "stable_for_fermi_levels_eV": null, "net_spin_μB": 0, "structure": "One Bi lies on a 4-fold site of Si, with 3 Si at 2.62 to 2.63 Å and 1 Te at 3.18 Å. One Te lies between the sites, with 6 Si at 2.59 to 3.21 Å and 1 Bi at 3.18 Å. A 4-fold site of Si is empty, 2.16 Å from the Bi and 1.03 Å from the Te. Those two atoms are 3.18 Å apart.", "energy_eV": {"HSE06": -18107.288}, "of_which_Kumagai_Oba_correction_eV": -0.051}], "search": {"charges_tried": [-3, -2, -1, 0, 1, 2, 3, 4, 5], "r2SCAN_relaxations_in_the_small_cell": 313, "r2SCAN_relaxations_in_the_main_cell": 20, "HSE06_relaxations": 10}, "host_crystal": {"lattice": "relaxed in r²SCAN", "primitive_cell_Å": ["0.0000 2.7221 -2.7221", "-2.7221 -2.7221 0.0000", "0.0000 2.7221 2.7221"], "atoms_Å": ["Si -2.0415 0.6805 -2.0416", "Si -0.6805 2.0416 2.0416"], "static_permittivity_in_r2SCAN_xx_yy_zz": [11.7, 11.7, 11.7], "supercells": {"small": {"atoms": 64, "nearest_image_Å": 10.9}, "main": {"atoms": 216, "nearest_image_Å": 16.3, "matrix": [[-3, -6, -3], [-3, 0, 3], [-3, 0, -3]], "k_point": [0.23, -0.23, -0.25]}, "large": {"atoms": 512, "nearest_image_Å": 21.8}}}, "run_times": ["search of many r²SCAN relaxations, four at a time, in the small cell, 13 runs (64 atoms): 314 to 953 s each on 16 vCPUs (AMD EPYC, Intel Xeon).", "r²SCAN relaxation, in the main cell, 24 runs: 70 to 384 s each on 8 vCPUs (AMD EPYC).", "HSE06 band edges, in the primitive cell (2 atoms): 7 s on 32 vCPUs (AMD EPYC).", "r²SCAN band edges, in the primitive cell, 2 runs (2 atoms): 6 to 14 s each on 32 vCPUs (AMD EPYC).", "HSE06 relaxation, in the main cell, 11 runs: 7 to 24 s each on one H100.", "r²SCAN single point, in the main cell on 2×2×2 k-points, 18 runs: 87 to 278 s each on 16 vCPUs (AMD EPYC).", "r²SCAN single point, in the main cell, 6 runs: 69 to 184 s each on 8 vCPUs (AMD EPYC, Intel Xeon).", "r²SCAN relaxation, in the large cell: 113 s on 32 vCPUs (AMD EPYC).", "r²SCAN relaxation, in the large cell, 5 runs: 9 to 17 s each on one H100."]}